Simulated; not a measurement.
{"step": "Ir(MeCp)(cod)* → Ir(cyclo[CH2CH2CHCHCH2CHCHCH])(MeCp)* + H*", "abbreviations": {"MeCp": "methylcyclopentadienyl, C6H7", "cod": "1,5-cyclooctadiene, C8H12"}, "face": "Ir(100)", "about": "Part of a network of reactions for the thermal atomic layer deposition of Ir on itself. The slab was cut from the crystal at rev-vdW-DF2's lattice (a = 3.859 Å), and is 7.7 Å thick, with its lowest 60% of atoms held. In rev-vdW-DF2 its surface energy is 22% above that of the lowest face that was tried, (111). In rev-vdW-DF2's tests of this slab with Cl, CO and an adatom, a finer k-mesh than the energies' moved an energy of adsorption by up to 0.009 eV (0.5%), a wider cell (where the site was the same) by 0.02 eV (0.9%), and more held layers by 0.06 eV (3.3%), where the percentages are of those energies' mean size. This face is as it was cut. A real clean Ir(100) takes on a denser, nearly hexagonal top layer, which many adsorbates undo, and which wasn't calculated.", "method": "Plane-wave PAW DFT in our DFT code. rev-vdW-DF2 made the structures and vibrations, from starts that learned potentials proposed, and r²SCAN+rVV10, optB88-vdW and RPBE are single points on those structures. optB88-vdW is close kin to rev-vdW-DF2, so their agreement shows little, and RPBE has no dispersion, so it binds large fragments too weakly. A star marks what is adsorbed. Each fragment is alone in its cell on a clean face, where a film that grows is crowded and rough. Energies are electronic, with no zero-point energy unless they say so. The slab is Ir125, with its lowest 75 atoms held, in a cell of 1.86 nm² by 30 Å, with a dipole correction. Its k-mesh is 2×2 shifted for structures and 3×3 shifted for energies, which are extrapolated from a Gaussian smearing of 0.2 eV. Each energy had a search for lower electronic states. rev-vdW-DF2's also tested for a magnet, and the other methods have spin only where it found one. Wavenumbers are with the slab held still, so by the reduced mass the stretch of a bond to one of its atoms is too low, by up to about half where that atom is much the lighter. Reactants and products are each at their lowest found, and apart, from runs that aren't among those timed here. For a metal complex that any cycle doses, a whole silane, H2, O2, O3 and N2O, that is only among the forms in which it lands from the gas. Free molecules and solids were relaxed in rev-vdW-DF2 too, in cells and meshes of their own, and each method has one cutoff for them and the slab. Atoms count as bonded within 1.22 times the sum of their covalent radii plus 0.1 Å, and hollows of different stacking aren't told apart.", "search": "The learned potential PET-MAD began 18 scans and 40 guesses with the bonds half made, and refined the lowest, which it also tried at 24 other places. Another learned potential climbed from 32 copies of the lowest tops. DFT tried 3 of the lowest paths, and a lower one may exist. Moves between sites and conformers are taken to be faster than the step. One calculator jumped between all these structures, which is the likely cause of any warning on its trajectory's energy.", "known_errors": ["Against 15 barriers of small molecules on Ru, Rh, Ir and NiAl, derived from measurements (three are those of functionals that match molecular beams, one of them RPBE), the mean absolute error was 0.41 eV (46% of the mean size) in rev-vdW-DF2, 0.50 (55%) in r²SCAN+rVV10, 0.35 (39%) in optB88-vdW and 0.16 (18%) in RPBE. On average rev-vdW-DF2 put the 7 from the gas 0.56 eV (77%) too low, the 5 splittings on the surface 0.29 eV (31%) too low and the 3 recombinations 0.28 eV (22%) too high. In rev-vdW-DF2, 29 differences between them of over 0.2 eV (0.87 on average) were 58% off, and 86% had the right sign. So rev-vdW-DF2 missed our pass mark (0.2 eV and 25%, with differences under 50% off and 85% right in sign). RPBE met it. Trends between faces are barely tested. No measured case had a halogen, a precursor or a large ligand, or was on Mo or a silicide.", "In all 26 whole reactions that were checked against tabulated enthalpies (of metal halides, carbonyls and RuO₄), all four methods put the way from the gaseous precursor to the film too far uphill, by a mean 1.6 to 1.9 eV a molecule (47% to 57% of the mean size). Their spread doesn't show this error, and how it's shared among the steps is unknown.", "A random 162 steps were searched again on PET-MAD alone, about three times as hard and from another seed. In rev-vdW-DF2 its top was over 0.1 eV lower (about 14% of a typical barrier) in 24, and that much higher in 11. Only 10 of the lower ones were converged saddles that lead to the products, and those were at most 0.5 eV lower.", "As a test of the program alone, VASP made r²SCAN+rVV10 single points on the same structures for 1099 steps of smaller fragments without spin. Its barriers differed from our DFT code's by a mean 0.004 eV (0.6% of their mean size), and by at most 0.03."], "outcome": "The top is a saddle that was converged on DFT's forces, with a negative curvature along its mode. DFT relaxations from its two sides gave the structures before and after it. Those could stop at 0.05 eV/Å, so either may be a shelf and no true minimum.", "top_above_the_reactants_eV": {"rev-vdW-DF2": 0.63, "r²SCAN+rVV10": 0.59, "optB88-vdW": 0.62, "RPBE": 0.69, "range": "0.10 eV, 16% of their mean size (0.04 eV without RPBE)"}, "top_above_the_free_molecule_eV": {"rev-vdW-DF2": -1.07, "r²SCAN+rVV10": -1.51, "optB88-vdW": -1.09, "RPBE": 0.79, "range": "2.30 eV, 206% of their mean size (0.44 eV without RPBE)", "signs": "differ, but only by RPBE's"}, "reaction_energy_eV": {"rev-vdW-DF2": -3.39, "r²SCAN+rVV10": -3.93, "optB88-vdW": -3.14, "RPBE": -1.6, "range": "2.33 eV, 77% of their mean size (0.79 eV without RPBE)", "signs": "agree"}, "rates": {"about": "By transition-state theory, at kT/h over the highest in free energy of the top and the two sides, with no tunnelling, diffusion or count of equivalent paths. Where two fragments meet, a constant is per site, and is to be multiplied by both coverages. The adsorbate's atoms vibrate harmonically on a rigid slab, with imaginary modes and those under 50 cm⁻¹ raised to that, which understates the entropy of what is loosely bound.", "°C": [200, 300, 400], "forward": {"rev-vdW-DF2_zero_point_change_to_the_top_eV": -0.14, "rev-vdW-DF2_prefactor_over_the_top_at_300_°C_per_s": "7.8e+12", "log10_rate_constant_per_s": {"rev-vdW-DF2": [7.7, 8.6, 9.3], "r²SCAN+rVV10": [8.0, 8.9, 9.5], "optB88-vdW": [7.7, 8.7, 9.3], "RPBE": [7.0, 8.1, 8.8], "range": [1.0, 0.8, 0.7], "range_without_RPBE": [0.3, 0.3, 0.2]}}, "backward": {"rev-vdW-DF2_zero_point_change_to_the_top_eV": 0.09, "rev-vdW-DF2_prefactor_over_the_top_at_300_°C_per_s": "7.4e+14", "log10_rate_constant_per_s": {"rev-vdW-DF2": [-28.9, -21.2, -15.8], "r²SCAN+rVV10": [-34.4, -25.7, -19.7], "optB88-vdW": [-26.3, -19.1, -14.0], "RPBE": [-10.5, -6.0, -2.9], "range": [23.9, 19.7, 16.8], "range_without_RPBE": [8.1, 6.6, 5.7]}}, "from_the_gas": {"about": "Of an ideal gas that is trapped at every collision, and then either leaves or takes this step, on 15 sites a nm².", "collisions_per_site_and_s_at_10_Pa": [4100.0, 3800.0, 3500.0], "log10_chance_per_collision": {"rev-vdW-DF2": [0.0, 0.0, 0.0], "r²SCAN+rVV10": [0.0, 0.0, 0.0], "optB88-vdW": [0.0, 0.0, 0.0], "RPBE": [-12.3, -10.9, -10.0], "range": [12.3, 10.9, 10.0], "range_without_RPBE": [0.0, 0.0, 0.0]}}}, "in_rev-vdW-DF2": {"apart": {"Ir(MeCp)(cod)*": "C to 1 Ir (×3)", "Ir(cyclo[CH2CH2CHCHCH2CHCHCH])(MeCp)*": "Ir to 4 Ir; C to 1 Ir (×8)", "H*": "H to 2 Ir"}, "along_the_path": {"before": {"eV_against_the_top_on_the_structures_mesh": -0.28, "parting_C22–H24_Å": 1.12, "bonded": "no bond to the slab"}, "top": {"eV_against_the_top_on_the_structures_mesh": 0.0, "parting_C22–H24_Å": 1.46, "bonded": "C to 1 Ir (×2); H to 1 Ir (×2)"}, "after": {"eV_against_the_top_on_the_structures_mesh": -0.6, "parting_C22–H24_Å": 2.42, "bonded": "C to 1 Ir (×2); H to 2 Ir"}}, "at_the_top": {"bonds_to_the_slab_Å": {"C22–Ir(s)": [2.36], "H24–Ir(s)": [1.72], "C25–Ir(s)": [2.4], "H26–Ir(s)": [1.96]}, "own_bonds_Å": {"Ir1–C6": 2.29, "C2–C6": 1.49, "Ir1–C7": 2.27, "C6–C7": 1.44, "Ir1–C9": 2.27, "C7–C9": 1.43, "Ir1–C11": 2.19, "C9–C11": 1.44, "Ir1–C13": 2.22, "C6–C13": 1.43, "C11–C13": 1.45, "Ir1–C15": 2.13, "Ir1–C17": 2.16, "C15–C17": 1.44, "C17–C19": 1.52, "C19–C22": 1.54, "Ir1–C25": 2.15, "C22–C25": 1.49, "C25–H26": 1.16, "Ir1–C27": 2.12, "C25–C27": 1.46, "C27–C29": 1.53, "C15–C32": 1.52, "C29–C32": 1.54}, "bader_charge_e": 0.31, "bader_charges_e": {"Ir1": 0.56, "C2": 0.03, "C6": -0.06, "C7": -0.11, "C9": -0.08, "C11": -0.11, "C13": -0.1, "C15": -0.07, "C17": -0.1, "C19": 0.06, "C22": -0.08, "C25": -0.22, "C27": -0.08, "C29": 0.04, "C32": 0.06}, "work_function_eV": {"clean": 5.81, "with_it": 4.46}, "d_band_centre_of_the_bonded_atoms_when_clean_eV": -2.03, "largest_move_of_a_slab_atom_Å": 0.08, "wavenumbers_cm-1": "786i 23 28 39 53 55 88 91 116 150 156 182 211 247 257 305 311 319 325 353 355 398 413 465 497 528 571 581 599 614 654 690 707 765 789 799 813 816 827 854 865 877 897 908 917 933 945 959 976 990 1000 1003 1010 1018 1031 1039 1059 1088 1094 1136 1157 1188 1209 1217 1219 1252 1275 1278 1301 1318 1323 1335 1344 1352 1364 1369 1408 1416 1429 1431 1434 1462 1463 1706 2292 2894 2904 2916 2926 2959 2964 2964 2979 2998 3004 3005 3016 3034 3070 3128 3143 3154", "structure_Å": "Ir1 0.00 0.00 4.36; C2 -0.17 -3.34 3.81; H3 -0.05 -3.19 2.73; H4 0.81 -3.58 4.24; H5 -0.83 -4.22 3.93; C6 -0.78 -2.15 4.47; C7 -1.81 -1.31 3.92; H8 -2.23 -1.41 2.92; C9 -2.18 -0.31 4.88; H10 -2.95 0.44 4.75; C11 -1.34 -0.49 6.02; H12 -1.37 0.09 6.94; C13 -0.49 -1.64 5.78; H14 0.23 -2.06 6.47; C15 1.49 1.08 5.44; H16 1.34 0.96 6.52; C17 0.62 2.02 4.79; H18 -0.14 2.51 5.41; C19 1.04 2.81 3.56; H20 2.13 2.94 3.50; H21 0.61 3.83 3.57; C22 0.47 2.07 2.34; H23 -0.59 2.34 2.24; H24 1.49 2.58 1.43; C25 0.59 0.59 2.38; H26 -0.29 0.03 1.87; C27 1.63 -0.20 3.03; H28 1.71 -1.23 2.67; C29 2.96 0.42 3.48; H30 3.77 -0.29 3.28; H31 3.20 1.30 2.86; C32 2.90 0.78 4.97; H33 3.58 1.62 5.21; H34 3.27 -0.08 5.56; Ir(s) 0.45 2.74 0.07; Ir(s) 0.47 -0.06 0.07"}}, "notes": ["Ir(MeCp)(cod)* is taken as it lands from the gas, with no full bond from its Ir to the slab. A form with one may be much lower, and may be the one in which it lands on another face.", "Whatever has over nine atoms other than H is in a wider cell than the rest. Each energy is taken against its own cell's clean slab."], "doubts": ["Some of these results are doubtful; see the notes after them."], "notes_on_the_results": {"doubts": ["Ir(cyclo[CH2CH2CHCHCH2CHCHCH])(MeCp)* has a ring that lies on the slab, and holds its Ir by only one carbon, so it's well on the way to splitting."]}, "run_times": ["a search for a fragment's poses with the learned potential PET-MAD (159 atoms): 2,670 s on 16 vCPUs (Intel Xeon).", "a search for a step's saddles with the learned potential PET-MAD (159 atoms): 2,341 s on 16 vCPUs (Intel Xeon).", "rev-vdW-DF2 search for a saddle and its ends in our DFT code, with the learned potential PET-MAD choosing the steps, 2 runs (159 atoms): 3,750 to 7,520 s each on 16 vCPUs (AMD EPYC, Intel Xeon).", "rev-vdW-DF2 relaxation of a slab in our DFT code (125 atoms): 186 s on 16 vCPUs (Intel Xeon).", "a run of our DFT code that needed more memory, 2 runs (125 to 159 atoms): 231 to 427 s each on 16 vCPUs (AMD EPYC, Intel Xeon).", "rev-vdW-DF2 single point on a slab in our DFT code, with a search for lower electronic states, 2 runs (125 to 159 atoms): 605 to 959 s each on 32 vCPUs (AMD EPYC).", "r²SCAN+rVV10 single point on a slab in our DFT code, with a search for lower electronic states, 2 runs (125 to 159 atoms): 1,051 to 1,088 s each on 16 vCPUs (Intel Xeon).", "optB88-vdW single point on a slab in our DFT code, with a search for lower electronic states, 2 runs (125 to 159 atoms): 213 to 510 s each on 16 vCPUs (AMD EPYC, Intel Xeon).", "RPBE single point on a slab in our DFT code, with a search for lower electronic states, 2 runs (125 to 159 atoms): 152 to 304 s each on 16 vCPUs (AMD EPYC, Intel Xeon).", "rev-vdW-DF2 single point on a slab in our DFT code, with a search for lower electronic states (125 atoms): 294 s on 16 vCPUs (Intel Xeon).", "searches for saddles and their ends with a learned potential, and not DFT (159 atoms): 22 s on one shared H100.", "rev-vdW-DF2 force constants of an adsorbate by finite differences in our DFT code, 6 runs (159 atoms): 1,621 to 3,580 s each on 16 vCPUs (AMD EPYC, Intel Xeon)."]}